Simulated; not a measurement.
{"formula": "Y2(CN2)3", "space_group": "R-3c", "property": "point defect", "of": {"defect": "Zr on Y's site"}, "method": {"name": "HSE06 supercell at one k-point, with the atoms held where r²SCAN left them after a search in PBEsol, and corrected for its size", "program": "VASP 6.6.1, with our DFT code for the band gap and the permittivities, and pydefect 0.10.1 for the correction"}, "notes": ["Charges from +1 to −3 were calculated, in a supercell of 66 atoms whose images lie 10.6 Å apart. There, at one mean-value k-point, away from Γ, VASP relaxed 22 defect structures with PBEsol, and then, with r²SCAN, the best at each charge that the defect held. A relaxation stops, often at its first step in the second functional, once it is predicted to gain under 4 meV more in the first or 8 meV in the second, and that gain is counted. One that runs out of steps may have up to 50 meV left. The size correction (after Kumagai and Oba) uses a static permittivity of 6.0 to 12.7 by axis.", "VASP then ran HSE06 on five of the defect's structures and on the perfect cell, with the atoms held. Those are the states that were stable in r²SCAN or might become so, with any other spin that lay lowest in PBEsol but that neither of the two could hold, and the hybrid hasn't tested any other charge. The valence-band top is the perfect cell's highest level, moved by r²SCAN's step from its k-point to the true top, and the gap of 5.2 eV is HSE06's by our DFT code.", "Each charge's spin was chosen at a k-point that splits degenerate levels, and in PBEsol unless another came close there, so a higher one may be the true one. Only the nearest neighbours are listed, so longer bonds may be left out.", "The remaining notes are on the crystal's structure and ground state.", "The gap in r²SCAN is typically 20 to 30% too narrow, by our tests."], "caution": "Some of these results are doubtful; see the notes after them.", "structure": {"cell": {"a": 6.451, "c": 29.738}, "sites": [["Y", "12c", 0, 0, 0.1635], ["C", "18e", 0.2926, 0, 0.25], ["N", "36f", 0.0065, 0.4143, 0.9553]], "relaxed_in": "r²SCAN", "starting_structure": "a calculated one from the Materials Project"}, "values": {"host_band_gap_eV": 5.22, "stable_charges": [1, 0, -1, -2, -3], "transition_levels": [{"charges": "+1/0", "above_valence_band_eV": 3.88, "below_conduction_band_eV": 1.34}, {"charges": "0/-1", "above_valence_band_eV": 4.31, "below_conduction_band_eV": 0.92}, {"charges": "-1/-2", "above_valence_band_eV": 4.83, "below_conduction_band_eV": 0.4}, {"charges": "-2/-3", "above_valence_band_eV": 5.18, "below_conduction_band_eV": 0.04}]}, "ground_state": {"method": "r²SCAN", "program": "our DFT code", "energy_above_hull_meV_per_atom": 7, "magnetic_order": "none"}, "notes_on_the_results": {"notes": ["As the Fermi level rises through the gap, the defect's charge goes from +1 to 0, then −1, then −2, then −3. (+1/0) lies 3.88 eV above the valence-band top and 1.34 eV below the conduction-band bottom. (0/−1) lies 4.31 eV above the valence-band top and 0.92 eV below the conduction-band bottom. (−1/−2) lies 4.83 eV above the valence-band top and 0.40 eV below the conduction-band bottom. (−2/−3) lies 5.18 eV above the valence-band top and 0.04 eV below the conduction-band bottom.", "Counting from the valence-band top, the study from r²SCAN's energies, in the same gap, has (+1/0) at 3.86 eV; (0/−1) at 4.15 eV; (−1/−2) at 4.71 eV; (−2/−3) at 5.03 eV.", "At a charge of +1, it has 6 N at 2.17 to 2.24 Å, where Y had 6 N at 2.34 to 2.39 Å. At a charge of 0, with one unpaired electron and 72% of the atoms' spin on one Zr, it has 6 N at 2.23 to 2.31 Å, where Y had 6 N at 2.34 to 2.39 Å. At a charge of −1, it has 6 N at 2.16 to 2.55 Å and 1 C at 2.26 Å, where Y had 6 N at 2.34 to 2.39 Å, and lies 0.4 Å off the site. At a charge of −2, with one unpaired electron and 65% of the atoms' spin on one Zr, it has 5 N at 2.15 to 2.41 Å and 1 C at 2.22 Å, where Y had 6 N at 2.34 to 2.39 Å (of which 1 N is now 2.67 Å away), and lies 0.5 Å off the site. At a charge of −3, it has 5 N at 2.03 to 2.43 Å and 1 C at 2.27 Å, where Y had 6 N at 2.34 to 2.39 Å (of which 1 N is now 2.61 Å away), and lies 0.4 Å off the site.", "Where Zr has a partly filled d or f shell, its levels are less sure, since its structures and spins come from semilocal functionals, and a hybrid too can misplace such a shell. That near the conduction-band bottom, and at so high a charge, (−2/−3) may not lie in the gap at all, given the error of the correction for the cell's size.", "HSE06 often makes so wide a gap too narrow, by a few tenths of an eV or, in the widest, by over 2 eV, so levels may lie further from one edge or both than is given, and one just inside the true gap may be missed.", "The remaining notes are on the crystal's structure and ground state.", "The crystal lies 7 meV per atom above another structure of this formula, one built by analogy with a form of Tm₂C₃N₆, in space group C2/m."], "on_the_method": {"known_error": "Twenty donors' levels were 0.13 eV from measured ones on average, but the eight deeper than 0.1 eV were 0.3 off and the worst 1.2."}}, "run_times": {"this_property": ["Our DFT code, r²SCAN single point (22 atoms, 36 k-points): 7 s on 4 vCPUs (AMD EPYC).", "Our DFT code, HSE06 single point with band energies (22 atoms, 25 k-points, bands at 4 k-points): 77 s on 16 vCPUs (AMD EPYC).", "Our DFT code, r²SCAN single point with band energies (22 atoms, 64 k-points, bands at 4 k-points): 10 s on 4 vCPUs (AMD EPYC).", "Our DFT code, r²SCAN DFPT Γ-point phonons, permittivity and Born charges with their ground state (22 atoms, 36 k-points, further k-points of its own for the field's response): 47 s on 16 vCPUs (Intel Xeon).", "pydefect, finite-size charge corrections, 28 runs: 2 to 4 s each on 4 vCPUs, summing to 64 s.", "Its runs, timed or not, include those on the perfect crystal, and the semilocal search for the defect's structures."]}}